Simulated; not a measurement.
{"step": "cyclo[C(CHCH)CHCHCHCH]* + O* → cyclo[C(CCH)CHCHCHCH]* + OH*", "face": "Mo(110)", "about": "Part of a network of reactions for the thermal atomic layer deposition of Mo on itself. The slab was cut from the crystal at rev-vdW-DF2's lattice (a = 3.149 Å), and is 6.7 Å thick, with its lowest 50% of atoms held. In rev-vdW-DF2's tests of this slab with Cl, CO and an adatom, a finer k-mesh than the energies' moved an energy of adsorption by up to 0.03 eV (1.5%), a wider cell (where the site was the same) by 0.02 eV (0.8%), and more held layers by 0.02 eV (0.9%), where the percentages are of those energies' mean size. ", "method": "Plane-wave PAW DFT in our DFT code. rev-vdW-DF2 made the structures and vibrations, from starts that learned potentials proposed, and r²SCAN+rVV10, optB88-vdW and RPBE are single points on those structures. optB88-vdW is close kin to rev-vdW-DF2, so their agreement shows little, and RPBE has no dispersion, so it binds large fragments too weakly. A star marks what is adsorbed. Each fragment is alone in its cell on a clean face, where a film that grows is crowded and rough. Energies are electronic, with no zero-point energy unless they say so. The slab is Mo64, with its lowest 32 atoms held, in a cell of 1.12 nm² by 22.5 Å, with a dipole correction. Its k-mesh is 2×2 shifted for structures and 3×3 for energies, which are extrapolated from a Gaussian smearing of 0.2 eV. Each energy had a search for lower electronic states. rev-vdW-DF2's also tested for a magnet, and the other methods have spin only where it found one. Wavenumbers are with the slab held still, so by the reduced mass the stretch of a bond to one of its atoms is too low, by up to about half where that atom is much the lighter. Reactants and products are each at their lowest found, and apart, from runs that aren't among those timed here. Atoms count as bonded within 1.22 times the sum of their covalent radii plus 0.1 Å, and hollows of different stacking aren't told apart.", "search": "The learned potential PET-MAD began 18 scans and 40 guesses with the bonds half made, and refined the lowest, which it also tried at 24 other places. Another learned potential climbed from 32 copies of the lowest tops. DFT tried 3 of the lowest paths, and a lower one may exist. Moves between sites and conformers are taken to be faster than the step. One calculator jumped between all these structures, which is the likely cause of any warning on its trajectory's energy.", "known_errors": ["Against 15 barriers of small molecules on Ru, Rh, Ir and NiAl, derived from measurements (three are those of functionals that match molecular beams, one of them RPBE), the mean absolute error was 0.41 eV (46% of the mean size) in rev-vdW-DF2, 0.50 (55%) in r²SCAN+rVV10, 0.35 (39%) in optB88-vdW and 0.16 (18%) in RPBE. On average rev-vdW-DF2 put the 7 from the gas 0.56 eV (77%) too low, the 5 splittings on the surface 0.29 eV (31%) too low and the 3 recombinations 0.28 eV (22%) too high. In rev-vdW-DF2, 29 differences between them of over 0.2 eV (0.87 on average) were 58% off, and 86% had the right sign. So rev-vdW-DF2 missed our pass mark (0.2 eV and 25%, with differences under 50% off and 85% right in sign). RPBE met it. Trends between faces are barely tested. No measured case had a halogen, a precursor or a large ligand, or was on Mo or a silicide.", "A random 162 steps were searched again on PET-MAD alone, about three times as hard and from another seed. In rev-vdW-DF2 its top was over 0.1 eV lower (about 14% of a typical barrier) in 24, and that much higher in 11. Only 10 of the lower ones were converged saddles that lead to the products, and those were at most 0.5 eV lower.", "As a test of the program alone, VASP made r²SCAN+rVV10 single points on the same structures for 1099 steps of smaller fragments without spin. Its barriers differed from our DFT code's by a mean 0.004 eV (0.6% of their mean size), and by at most 0.03."], "outcome": "The top is a saddle that was converged on DFT's forces, with a negative curvature along its mode. DFT relaxations from its two sides gave the structures before and after it. Those could stop at 0.05 eV/Å, so either may be a shelf and no true minimum.", "top_above_the_reactants_eV": {"rev-vdW-DF2": 1.75, "r²SCAN+rVV10": 1.78, "optB88-vdW": 1.85, "RPBE": 1.88, "range": "0.13 eV, 7% of their mean size (0.10 eV without RPBE)"}, "reaction_energy_eV": {"rev-vdW-DF2": 0.73, "r²SCAN+rVV10": 0.71, "optB88-vdW": 0.76, "RPBE": 0.73, "range": "0.05 eV, 7% of their mean size (0.05 eV without RPBE)", "signs": "agree"}, "rates": {"about": "By transition-state theory, at kT/h over the highest in free energy of the top and the two sides, with no tunnelling, diffusion or count of equivalent paths. Where two fragments meet, a constant is per site, and is to be multiplied by both coverages. The adsorbate's atoms vibrate harmonically on a rigid slab, with imaginary modes and those under 50 cm⁻¹ raised to that, which understates the entropy of what is loosely bound.", "°C": [200, 300, 400], "forward": {"rev-vdW-DF2_zero_point_change_to_the_top_eV": -0.13, "rev-vdW-DF2_prefactor_over_the_top_at_300_°C_per_s": "1.0e+13", "log10_rate_constant_per_s": {"rev-vdW-DF2": [-4.3, -1.2, 1.0], "r²SCAN+rVV10": [-4.6, -1.5, 0.7], "optB88-vdW": [-5.4, -2.1, 0.2], "RPBE": [-5.7, -2.4, 0.0], "range": [1.4, 1.2, 1.0], "range_without_RPBE": [1.1, 0.9, 0.8]}}, "backward": {"rev-vdW-DF2_zero_point_change_to_the_top_eV": -0.15, "rev-vdW-DF2_prefactor_over_the_top_at_300_°C_per_s": "6.3e+12", "log10_rate_constant_per_s": {"rev-vdW-DF2": [3.4, 5.1, 6.3], "r²SCAN+rVV10": [2.9, 4.6, 5.9], "optB88-vdW": [2.7, 4.5, 5.7], "RPBE": [2.0, 3.9, 5.3], "range": [1.4, 1.2, 1.0], "range_without_RPBE": [0.7, 0.6, 0.6]}}}, "in_rev-vdW-DF2": {"apart": {"cyclo[C(CHCH)CHCHCHCH]*": "C to 3 Mo; C to 2 Mo (×3); C to 1 Mo (×3)", "O*": "O to 3 Mo", "cyclo[C(CCH)CHCHCHCH]*": "C to 3 Mo (×2); C to 1 Mo (×3); C to 2 Mo (×2)", "OH*": "O to 3 Mo"}, "along_the_path": {"before": {"eV_against_the_top_on_the_structures_mesh": -1.45, "parting_C3–H4_Å": 1.1, "forming_H4–O14_Å": 2.61, "bonded": "C to 3 Mo; C to 2 Mo (×4); C to 1 Mo (×2); O to 3 Mo"}, "top": {"eV_against_the_top_on_the_structures_mesh": 0.0, "parting_C3–H4_Å": 1.53, "forming_H4–O14_Å": 1.24, "bonded": "C to 3 Mo (×2); C to 2 Mo (×4); C to 1 Mo; O to 3 Mo"}, "after": {"eV_against_the_top_on_the_structures_mesh": -0.95, "parting_C3–H4_Å": 4.37, "forming_H4–O14_Å": 0.97, "bonded": "C to 3 Mo (×2); C to 2 Mo (×4); C to 1 Mo; O to 3 Mo"}}, "at_the_top": {"bonds_to_the_slab_Å": {"C1–Mo(s)": [2.17, 2.25, 2.27], "C3–Mo(s)": [2.26, 2.3, 2.44], "C5–Mo(s)": [2.39, 2.59], "C6–Mo(s)": [2.37, 2.51], "C8–Mo(s)": [2.48, 2.53], "C10–Mo(s)": [2.28], "C12–Mo(s)": [2.52, 2.56], "O14–Mo(s)": [2.07, 2.14, 2.26]}, "own_bonds_Å": {"C1–C3": 1.48, "C3–C5": 1.44, "C5–C6": 1.49, "C6–C8": 1.47, "C8–C10": 1.44, "C5–C12": 1.47, "C10–C12": 1.44, "H4–O14": 1.24}, "bader_charge_e": -2.59, "bader_charges_e": {"C1": -0.66, "C3": -0.56, "C5": -0.12, "C6": -0.25, "C8": -0.23, "C10": -0.17, "C12": -0.21, "O14": -1.13}, "work_function_eV": {"clean": 4.84, "with_it": 4.16}, "d_band_centre_of_the_bonded_atoms_when_clean_eV": -0.21, "largest_move_of_a_slab_atom_Å": 0.16, "wavenumbers_cm-1": "1506i 138 158 224 239 270 299 323 346 356 398 447 477 530 552 591 647 687 702 722 738 796 835 861 905 956 989 1002 1030 1067 1147 1159 1215 1240 1292 1322 1339 2921 3061 3070 3086 3131", "structure_Å": "C1 0.00 0.00 1.59; H2 -0.40 0.35 2.56; C3 1.11 -0.98 1.68; H4 1.27 -2.49 1.69; C5 2.42 -0.56 2.10; C6 3.65 -1.40 2.07; H7 3.64 -2.37 2.57; C8 4.78 -0.47 2.20; H9 5.75 -0.77 2.58; C10 4.27 0.87 2.41; H11 4.83 1.68 2.87; C12 2.84 0.84 2.27; H13 2.19 1.64 2.62; O14 1.94 -3.47 1.34; Mo(s) 1.52 0.86 0.13; Mo(s) -1.25 0.90 0.05; Mo(s) -0.38 -1.67 0.13; Mo(s) 2.51 -1.72 0.02; Mo(s) 5.16 -1.71 0.10; Mo(s) 4.25 0.90 0.13; Mo(s) 3.39 -4.35 0.03; Mo(s) 0.54 -4.27 0.04"}}, "run_times": ["a search for a fragment's poses with the learned potential PET-MAD (77 atoms): 408 s on 16 vCPUs (AMD EPYC).", "a search for a step's saddles with the learned potential PET-MAD (78 atoms): 1,101 s on 16 vCPUs (Intel Xeon).", "rev-vdW-DF2 search for a saddle and its ends in our DFT code, with the learned potential PET-MAD choosing the steps (78 atoms): 2,295 s on 16 vCPUs (Intel Xeon).", "rev-vdW-DF2 relaxation of a slab in our DFT code (64 atoms): 29 s on 16 vCPUs (AMD EPYC).", "rev-vdW-DF2 single point on a slab in our DFT code, with a search for lower electronic states, 3 runs (64 to 78 atoms): 19 to 456 s each on 16 vCPUs (AMD EPYC).", "r²SCAN+rVV10 single point on a slab in our DFT code, with a search for lower electronic states, 2 runs (64 to 78 atoms): 123 to 427 s each on 16 vCPUs (AMD EPYC, Intel Xeon).", "optB88-vdW single point on a slab in our DFT code, with a search for lower electronic states, 2 runs (64 to 78 atoms): 37 to 47 s each on 16 vCPUs (AMD EPYC).", "RPBE single point on a slab in our DFT code, with a search for lower electronic states, 2 runs (64 to 78 atoms): 32 to 132 s each on 16 vCPUs (AMD EPYC, Intel Xeon).", "searches for saddles and their ends with a learned potential, and not DFT (78 atoms): 10 s on one shared H100.", "rev-vdW-DF2 force constants of an adsorbate by finite differences in our DFT code, 3 runs (78 atoms): 556 to 915 s each on 16 vCPUs (AMD EPYC, Intel Xeon)."]}